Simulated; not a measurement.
{"formula": "Rb2AgCaCl6", "space_group": "P4/mmm", "property": "relaxed structure and formation energy", "method": {"name": "r²SCAN+rVV10", "program": "dft"}, "notes": ["A learned potential took the relaxation's first steps, and DFT finished it. No distortion of lower symmetry was looked for, except any that an order of spins or orbitals brings, so the crystal may be unstable against one.", "The hull is built from a list of measured and predicted phases of these elements, in the same method. Most of those were relaxed by a learned potential and then loosely by DFT, which in a few left the potential's cell as it was.", "In our tests the cohesive energies of 22 transition metals missed by 0.4 eV per atom on average, and a compound carries its elements' errors in proportion.", "The states at the Fermi level are averaged over about 0.1 eV.", "A label such as Cl1 counts that element's sites, in the structure's order.", "The formation energy is relative to bcc Rb, fcc Ag, fcc Ca and Cl₂ molecules.", "Our list of phases has no other structure of this formula, so none was compared."], "caution": "Some of these results are doubtful; see the notes after them.", "values": {"formation_energy_eV_per_atom": -1.959, "energy_above_hull_meV_per_atom": 46, "cohesive_energy_eV_per_atom": 3.45, "band_gap_eV": 0.0, "states_at_fermi_level_per_eV_per_atom": 0.3, "unenhanced_sommerfeld_coefficient_mJ_per_K2_per_mol_of_atoms": 0.71, "density_g_per_cm3": 3.13, "volume_Å3_per_atom": 28.16, "magnetic_order": "none", "dimensions_of_bonding": 3, "is_polar": false, "nearest_neighbours_Å": {"Ag–Cl": 2.49, "Ca–Cl": 2.61, "Rb–Cl": 3.58}, "neighbours": {"Rb": "12 Cl (4 at 3.58, 4 at 3.69 and 4 at 3.77 Å) [RbCl₁₂ cuboctahedron]", "Ag": "6 Cl (2 at 2.49 and 4 at 2.61 Å) [AgCl₆ octahedron]", "Ca": "6 Cl (4 at 2.61 and 2 at 2.69 Å) [CaCl₆ octahedron]", "Cl1": "2 Ca at 2.61 Å (180° apart) and 4 Rb at 3.77 Å", "Cl2": "2 Ag at 2.61 Å (180° apart) and 4 Rb at 3.58 Å", "Cl3": "1 Ag at 2.49 Å, 1 Ca at 2.69 Å and 4 Rb at 3.69 Å"}, "lowest_mixture_of_other_formulas": [{"formula": "RbAgCl3", "space_group": "Pm-3m", "share_of_atoms": 0.5, "formation_energy_eV_per_atom": -1.366, "structure_is_from": "the Materials Project"}, {"formula": "RbCaCl3", "space_group": "Pnma", "share_of_atoms": 0.5, "formation_energy_eV_per_atom": -2.646, "structure_is_from": "Alexandria"}], "energy_above_that_mixture_meV_per_atom": 46}, "structure": {"cell": {"a": 5.213, "c": 10.363}, "sites": [["Rb", "2g", 0, 0, 0.2365], ["Ag", "1c", 0.5, 0.5, 0], ["Ca", "1d", 0.5, 0.5, 0.5], ["Cl", "2e", 0, 0.5, 0.5], ["Cl", "2f", 0, 0.5, 0], ["Cl", "2h", 0.5, 0.5, 0.2403]], "relaxed_in": "r²SCAN+rVV10", "before_relaxation": {"source": "a calculated one from the Alexandria database", "space_group": "P4/mmm", "cell": {"a": 5.311, "c": 10.589}, "sites": [["Rb", "2g", 0, 0, 0.2365], ["Ag", "1c", 0.5, 0.5, 0], ["Ca", "1d", 0.5, 0.5, 0.5], ["Cl", "2e", 0, 0.5, 0.5], ["Cl", "2f", 0, 0.5, 0], ["Cl", "2h", 0.5, 0.5, 0.241]]}}, "notes_on_the_results": {"notes": ["Through its 6 Cl, Ag shares corners with 4 Ag (Ag–Cl–Ag 180°) and 2 Ca. Through its 6 Cl, Ca shares corners with 2 Ag and 4 Ca (Ca–Cl–Ca 180°). That count leaves out Rb.", "Weak moments appear on a coarse mesh of k-points, but not on the finest.", "By the formula's charges, there are holes on its Ag or its anions, which r²SCAN+rVV10 may spread too far. So the real crystal may have moments or a gap, as most other salts with such holes do in our calculations."], "on_the_method": {"known_error": "On compounds with a large volume per atom in our tests, it missed measured formation enthalpies by 0.06 eV per atom and volumes by 1.7% on average. Its competing phases and elements may have used any of our builds. Put on one zero, their energies agreed within 0.13 meV per atom in nine of ten, but about one magnetic run in fifty ended in another state."}}, "run_times": {"relaxation_and_ground_state": ["The learned potential PET-MAD, first guess at the structure, which DFT may not use (10 atoms): 7 s on 4 vCPUs (AMD EPYC).", "r²SCAN+rVV10 single point, 11 runs (10 atoms): from 9 s (100 k-points, light settings) to 26 s (150 k-points, spin-polarised, light settings) on 4 vCPUs (Intel Xeon), summing to 3.5 min.", "r²SCAN+rVV10 single point, 13 runs (spin-polarised): from 6 s (20 atoms, 50 k-points, light settings) to 21 s (20 atoms, 64 k-points, light settings) on 16 vCPUs, summing to 2.9 min.", "r²SCAN+rVV10 relaxation, 2 runs (10 atoms, 128 k-points, spin-polarised, 5 steps): 11 to 19 s each on 16 vCPUs (Intel Xeon).", "r²SCAN+rVV10 single point with band energies (10 atoms, 192 k-points, bands at 108 k-points): 16 s on 16 vCPUs (Intel Xeon).", "Together these used 73 vCPU-minutes."]}}